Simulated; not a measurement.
{"film": "amorphous In–Ga–Zn oxide (In:Ga:Zn = 2:2:1)", "defect": "none", "method": "Plane-wave PAW DFT in VASP 6.6.1, with the potentials In_d, Ga_d_GW, Zn, O and H, at 450 eV, in a periodic amorphous cell of about 72 metal atoms, made self-consistent at the one k-point (¼, ¼, ¼). Each run begins with a rough one in PBEsol, which in a charged cell gives a BRMIX warning, as it starts from neutral atoms. Every run is a single point at a structure that r²SCAN relaxed in our DFT code, in a cell that a learned potential had quenched. The O K edge is the absorption of X-rays by one O's 1s electron, in the dipole approximation, as the mean of three polarisations. The cell is made self-consistent, without spin, with a whole 1s electron or half of one taken from that O and from the cell, in the meta-GGA r²SCAN or LAK. With that density held, the empty levels are found at four special k-points. A line's energy is its level, plus the cost in total energy of the whole hole in the same functional, plus one constant for each method, which puts crystalline ZnO's highest peak at 537.6 eV, the median of seven published spectra, which span 1.1 eV. Lines are Gaussians, 1 eV wide at half height, and there are no vibrations or excitations of a second electron. Everything is for 528 to 548 eV. The edge is where the cross-section first reaches 0.25 Mb, the mean energy is weighted by it, and a peak is a maximum that stands out by 3% of the highest. An initial-state shift is the depth of r²SCAN's 1s level with no hole, less the mean in the perfect cell. The O were drawn at random. In, Ga and Zn count as bonded to O within 2.65, 2.35 and 2.5 Å, and to H within 2.45, 2.2 and 2.25, and H to O within 1.3.", "film's_making": "The film is modelled by 8 cubic, periodic and stoichiometric cells of 168 atoms, with no surface and no hydrogen of their own. A learned potential cooled each from a melt, at 10 K/ps from 1,900 to 700 K, at no pressure. r²SCAN relaxed the cells to zero pressure, though a cube keeps a shear stress of about 1 GPa, and aged them: it put a vacancy (neutral, and +2) or a proton at each O, or a hydride beside each metal atom, relaxed, undid that and relaxed again, and kept any form that was over 0.04 eV lower with no O–O or metal–metal bond. A wider search can still find lower ones. A sputtered or ALD film isn't made so, and its structure may differ.", "known_errors": "At three sites in r²SCAN with a whole hole, a 3×3×3 mesh in place of the four k-points changed the cross-section by 1% on average, and moved the edge and peaks by at most 0.1 eV, though a faint peak can come or go. No larger cell was tried, and no second code has repeated a spectrum.", "lab_check": "Six measured peaks of crystalline β-Ga₂O₃, In₂O₃ and Mg(OH)₂ were compared with our nearest ones. On the scale that we had fixed beforehand, from the highest peaks of ZnO and MgO, r²SCAN's with a whole hole were 1.0 eV off on average, or 30% of the peaks' spacing, which misses our bar of 15%. That matched different peaks of MgO, so after seeing the spectra we set the scale here on ZnO alone. On it the miss is 0.5 eV (15%) with a whole hole in either functional, which is no fresh test. Half a hole does as well on the oxides, but gives no separate first peak in the hydroxide. The heights weren't checked, and we found no measured spectrum of a film like these or of a defect.", "summary_of": "O K edges", "density_g/cm³": 5.88, "cells": 8, "the edge of an O drawn at random, in eV": {"values": 64, "mean": {"r²SCAN, whole hole": 531.99, "r²SCAN, half a hole": 531.93, "LAK, whole hole": 531.94}, "standard_deviation": {"r²SCAN, whole hole": 0.45, "r²SCAN, half a hole": 0.5, "LAK, whole hole": 0.45}, "least": {"r²SCAN, whole hole": 530.84, "r²SCAN, half a hole": 530.79, "LAK, whole hole": 530.79}, "most": {"r²SCAN, whole hole": 533.35, "r²SCAN, half a hole": 533.44, "LAK, whole hole": 533.32}, "mean_by_the_atom's_neighbours,_or_for_a_hydroxyl's_H_by_its_O's": {"In2Ga (11 values)": {"r²SCAN, whole hole": 531.72, "r²SCAN, half a hole": 531.6, "LAK, whole hole": 531.68}, "In2GaZn (5 values)": {"r²SCAN, whole hole": 532.24, "r²SCAN, half a hole": 532.13, "LAK, whole hole": 532.22}, "In3Ga (4 values)": {"r²SCAN, whole hole": 531.79, "r²SCAN, half a hole": 531.67, "LAK, whole hole": 531.72}, "In3Zn (6 values)": {"r²SCAN, whole hole": 531.83, "r²SCAN, half a hole": 531.68, "LAK, whole hole": 531.78}, "InGa2 (13 values)": {"r²SCAN, whole hole": 532.38, "r²SCAN, half a hole": 532.36, "LAK, whole hole": 532.33}, "InGa2Zn (3 values)": {"r²SCAN, whole hole": 532.45, "r²SCAN, half a hole": 532.55, "LAK, whole hole": 532.38}, "InGaZn (8 values)": {"r²SCAN, whole hole": 531.76, "r²SCAN, half a hole": 531.71, "LAK, whole hole": 531.69}, "InGaZn2 (3 values)": {"r²SCAN, whole hole": 532.47, "r²SCAN, half a hole": 532.43, "LAK, whole hole": 532.41}}}, "the mean energy of an O drawn at random, in eV": {"values": 64, "mean": {"r²SCAN, whole hole": 538.48, "r²SCAN, half a hole": 538.76, "LAK, whole hole": 538.45}, "standard_deviation": {"r²SCAN, whole hole": 0.26, "r²SCAN, half a hole": 0.31, "LAK, whole hole": 0.26}, "least": {"r²SCAN, whole hole": 537.93, "r²SCAN, half a hole": 538.13, "LAK, whole hole": 537.94}, "most": {"r²SCAN, whole hole": 539.18, "r²SCAN, half a hole": 539.53, "LAK, whole hole": 539.16}, "mean_by_the_atom's_neighbours,_or_for_a_hydroxyl's_H_by_its_O's": {"In2Ga (11 values)": {"r²SCAN, whole hole": 538.34, "r²SCAN, half a hole": 538.57, "LAK, whole hole": 538.32}, "In2GaZn (5 values)": {"r²SCAN, whole hole": 538.58, "r²SCAN, half a hole": 538.89, "LAK, whole hole": 538.57}, "In3Ga (4 values)": {"r²SCAN, whole hole": 538.33, "r²SCAN, half a hole": 538.54, "LAK, whole hole": 538.33}, "In3Zn (6 values)": {"r²SCAN, whole hole": 538.36, "r²SCAN, half a hole": 538.56, "LAK, whole hole": 538.34}, "InGa2 (13 values)": {"r²SCAN, whole hole": 538.63, "r²SCAN, half a hole": 539.01, "LAK, whole hole": 538.6}, "InGa2Zn (3 values)": {"r²SCAN, whole hole": 538.74, "r²SCAN, half a hole": 539.07, "LAK, whole hole": 538.72}, "InGaZn (8 values)": {"r²SCAN, whole hole": 538.51, "r²SCAN, half a hole": 538.8, "LAK, whole hole": 538.46}, "InGaZn2 (3 values)": {"r²SCAN, whole hole": 538.33, "r²SCAN, half a hole": 538.64, "LAK, whole hole": 538.28}}}, "film's_spectrum,_as_the_mean_of_64_O": {"cross-section_in_Mb_at_every_0.5_eV_from_528_eV": {"r²SCAN, whole hole": "0.00 0.00 0.00 0.00 0.00 0.02 0.05 0.13 0.28 0.48 0.69 0.86 0.94 0.91 0.85 0.80 0.77 0.77 0.77 0.77 0.77 0.74 0.70 0.64 0.59 0.53 0.49 0.45 0.41 0.38 0.36 0.35 0.33 0.33 0.33 0.33 0.33 0.33 0.34 0.35 0.35", "r²SCAN, half a hole": "0.00 0.00 0.00 0.00 0.01 0.04 0.09 0.17 0.29 0.45 0.62 0.78 0.88 0.91 0.90 0.87 0.86 0.88 0.91 0.93 0.95 0.94 0.90 0.84 0.78 0.71 0.65 0.58 0.53 0.49 0.46 0.43 0.41 0.40 0.39 0.38 0.38 0.38 0.39 0.39 0.40", "LAK, whole hole": "0.00 0.00 0.00 0.00 0.01 0.02 0.06 0.15 0.30 0.49 0.69 0.86 0.92 0.89 0.83 0.78 0.75 0.75 0.74 0.73 0.72 0.70 0.66 0.61 0.56 0.52 0.47 0.44 0.41 0.38 0.36 0.34 0.33 0.32 0.32 0.32 0.33 0.33 0.33 0.34 0.35"}, "peaks_in_eV_(and_Mb)": {"r²SCAN, whole hole": "534.0 (0.94)", "r²SCAN, half a hole": "534.5 (0.91), 538.2 (0.95)", "LAK, whole hole": "534.0 (0.92)"}, "edge_eV": {"r²SCAN, whole hole": 531.92, "r²SCAN, half a hole": 531.84, "LAK, whole hole": 531.87}, "mean_energy_eV": {"r²SCAN, whole hole": 538.49, "r²SCAN, half a hole": 538.77, "LAK, whole hole": 538.46}}}